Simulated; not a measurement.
{"formula": "Na3LaSc2Te6", "space_group": "C2/m", "property": "relaxed structure and formation energy", "method": {"name": "r²SCAN+rVV10", "program": "dft"}, "notes": ["A learned potential took the relaxation's first steps, and DFT finished it. No distortion of lower symmetry was looked for, except any that an order of spins or orbitals brings, so the crystal may be unstable against one.", "The values with spin–orbit coupling rest on a further run, with no atom moved. All the others leave it out.", "The hull is built from a list of measured and predicted phases of these elements, in the same method. Most of those were relaxed by a learned potential and then loosely by DFT, which in a few left the potential's cell as it was.", "In our tests the cohesive energies of 22 transition metals missed by 0.4 eV per atom on average, and a compound carries its elements' errors in proportion.", "A label such as Na1 counts that element's sites, in the structure's order.", "The formation energy is relative to bcc Na, double hcp La, hcp Sc (ferromagnetic in r²SCAN+rVV10, unlike the real metal; the moments lower that metal by about 40 meV per Sc atom) and trigonal Te.", "Our list of phases has no other structure of this formula, so none was compared.", "The gap in r²SCAN+rVV10 is typically 20 to 30% too narrow, by our tests.", "With spin–orbit coupling a gap in r²SCAN+rVV10 is usually too narrow, so it needn't be nearer the real one than the gap without."], "values": {"formation_energy_eV_per_atom": -1.471, "energy_above_hull_meV_per_atom": 17, "cohesive_energy_eV_per_atom": 4.06, "band_gap_eV": 1.26, "gap_is_direct": false, "least_direct_gap_eV": 1.78, "density_g_per_cm3": 4.84, "volume_Å3_per_atom": 30.38, "magnetic_order": "none", "formation_energy_with_spin_orbit_eV_per_atom": -1.463, "band_gap_with_spin_orbit_eV": 1.0, "least_direct_gap_with_spin_orbit_eV": 1.59, "dimensions_of_bonding": 3, "is_polar": false, "nearest_neighbours_Å": {"Sc–Te": 2.96, "Na–Te": 3.09, "La–Te": 3.18}, "neighbours": {"Na1": "6 Te (2 at 3.09 and 4 at 3.28 Å) [NaTe₆ octahedron, angles 83 to 97°]", "Na2": "6 Te (2 at 3.14, 2 at 3.22 and 2 at 3.30 Å) [NaTe₆ octahedron, angles 82 to 100°]", "La": "6 Te at 3.18 Å [LaTe₆ octahedron, angles 86 to 94°]", "Sc": "6 Te (2 at 2.96, 2 at 2.97 and 2 at 2.98 Å) [ScTe₆ octahedron, angles 85 to 94°]", "Te1": "2 Sc at 2.98 Å, 3 Na (1 at 3.09 and 2 at 3.22 Å) and 1 La at 3.18 Å", "Te2": "2 Sc at 2.96 and 2.97 Å, 3 Na (1 at 3.14, 1 at 3.28 and 1 at 3.30 Å) and 1 La at 3.18 Å"}, "lowest_mixture_of_other_formulas": [{"formula": "NaScTe2", "space_group": "R-3m", "share_of_atoms": 0.667, "formation_energy_eV_per_atom": -1.409, "structure_is_by_analogy": true}, {"formula": "NaLaTe2", "space_group": "R-3m", "share_of_atoms": 0.333, "formation_energy_eV_per_atom": -1.645, "structure_is_by_analogy": true}], "energy_above_that_mixture_meV_per_atom": 17}, "structure": {"cell": {"a": 7.538, "b": 13.07, "c": 7.823, "beta": 108.93}, "sites": [["Na", "2a", 0, 0, 0], ["Na", "4g", 0, 0.3412, 0], ["La", "2d", 0, 0.5, 0.5], ["Sc", "4h", 0, 0.1681, 0.5], ["Te", "4i", 0.2201, 0, 0.729], ["Te", "8j", 0.2443, 0.1782, 0.2695]], "relaxed_in": "r²SCAN+rVV10", "before_relaxation": {"source": "a calculated one from the Alexandria database", "space_group": "C2/m", "cell": {"a": 7.583, "b": 13.155, "c": 7.947, "beta": 108.77}, "sites": [["Na", "2a", 0, 0, 0], ["Na", "4g", 0, 0.3409, 0], ["La", "2d", 0, 0.5, 0.5], ["Sc", "4h", 0, 0.1681, 0.5], ["Te", "4i", 0.2191, 0, 0.7257], ["Te", "8j", 0.2455, 0.1781, 0.2731]]}}, "notes_on_the_results": {"notes": ["Through its 6 Te, each Na shares edges with 6 Na, 2 La and 4 Sc, and corners with 2 La and 4 Sc. Through its 6 Te, La shares edges with 6 Na and 6 Sc, and corners with 6 Na. Through its 6 Te, Sc shares edges with 6 Na, 3 La and 3 Sc, and corners with 6 Na.", "No moments survive from a start with parallel spins.", "The band gap is indirect, from Γ to the zone-boundary point k = (0, 1, 0). The least direct gap lies at a point near k = (0, 0.71, 0.01). Here k is in the reciprocal axes of the conventional cell."], "on_the_method": {"known_error": "On compounds with a large volume per atom in our tests, it missed measured formation enthalpies by 0.06 eV per atom and volumes by 1.7% on average. Its competing phases and elements may have used any of our builds. Put on one zero, their energies agreed within 0.13 meV per atom in nine of ten, but about one magnetic run in fifty ended in another state."}}, "run_times": {"relaxation_and_ground_state": ["The learned potential PET-MAD, first guess at the structure, which DFT may not use (12 atoms): 11 s on 4 vCPUs (AMD EPYC).", "r²SCAN+rVV10 single point, 2 runs (12 atoms, 3×3×3 k-mesh): 10 s and 19 s (spin-polarised) on 4 vCPUs (Intel Xeon).", "r²SCAN+rVV10 single point (12 atoms, 108 k-points): 16 s on 16 vCPUs (Intel Xeon).", "r²SCAN+rVV10 relaxation (12 atoms, 3×3×3 k-mesh, 5 steps): 11 s on 16 vCPUs (Intel Xeon).", "r²SCAN+rVV10 single point with band energies, 3 runs (12 atoms, 3×3×3 k-mesh): from 9 s (bands at 48 k-points) to 20 s (bands at 69 k-points) on 16 vCPUs (Intel Xeon), summing to 38 s.", "r²SCAN+rVV10+SOC single point with band energies, 2 runs (12 atoms, 3×3×3 k-mesh): 18 s (bands at 11 k-points) and 19 s (with a search for the band edges over many further k-points) on 16 vCPUs (Intel Xeon).", "Together these used 30 vCPU-minutes."]}}